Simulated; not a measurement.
{"property": "adsorption energy beyond DFT", "adsorbate": "HF", "adsorbate_name": "hydrogen fluoride", "adsorbate_formula": "HF", "surface": "Ru(0001), with a quarter layer of O in hcp hollows (2×2)", "series": ["Adsorption of the hydrides of C, N, O and F on Ru(0001), with a quarter layer of O in hcp hollows (2×2), changing the element", "Adsorption of the hydrogen halides on Ru(0001), with a quarter layer of O in hcp hollows (2×2), changing the halogen", "Adsorption of fluorinating gases on Ru(0001), with a quarter layer of O in hcp hollows (2×2), changing the gas", "Adsorption of HF on metals with adsorbed O, changing the metal, with its usual cover of O", "Adsorption of HF on the metals, nitrides and oxides that meet in selective deposition, changing the surface", "Adsorption of HF on Ru(0001), changing how the surface is ended"], "definition": "The energy of the slab with one adsorbate, less those of the relaxed clean slab and the free adsorbate, so that a negative one means binding. It has no zero-point, thermal or spin–orbit term.", "slab": "The slab was cut from the bulk crystal, with 4 atomic layers. The lowest 2 are held at the bulk's places. Its cell has 64 Ru and 4 O, and one adsorbate on one side, which is 0.99 per nm².", "structures": "A value beyond DFT is from single points on r²SCAN+rVV10's lattice and structures, and not at its own minimum. The structure with the adsorbate is the lowest found in which it stays whole, from poses that learned potentials proposed. Its F is bonded to 1 Ru of the surface. It donates 1 hydrogen bond.", "methods": {"RPA": "Exact exchange and the RPA's correlation on PBEsol's orbitals, with PAW, cutoffs of 570 eV for the orbitals and 200 eV for the response, and the DFT code's own corrections for that cutoff and for the mesh. It takes the whole slab, without spin, in a cell 22 Å high, with a shifted 2×2 mesh, and the free adsorbate in a box. The slab has Fermi–Dirac smearing of 0.1 eV.", "the functionals": "Plane-wave PAW DFT, with a dipole correction and Gaussian smearing of 0.2 eV, extrapolated to none. r²SCAN+rVV10 relaxed the slabs at a cutoff of 570 eV with a shifted 2×2 mesh, and their energies are single points with a shifted 3×3 mesh. rev-vdW-DF2, vdW-DF2 and RPBE each relaxed the lowest structure and its references again, with no search of its own (so a looser form may be lower in it) and with the slab scaled to its own lattice, at 510 eV (570 for vdW-DF2). The free adsorbate is in a box, at Γ with 0.01 eV of smearing. The DFT code's cutoffs are the middle of a smooth edge, and its single points have its search for lower electronic states. The slab's runs have no spin."}, "known_errors": {"beyond DFT": "This sort of face and adsorbate is unchecked against measurements. Against 16 measured energies of NH₃ and small organic molecules on Cu, Ag, Au and Pt, RPA erred by 0.12 eV (18%) on average, and missed our marks for changes between like cases; r²SCAN+rVV10 erred by 0.22 eV (31%) in the same cases. In tests of convergence alone, a finer mesh or a higher response cutoff moved the RPA by 0.01 eV (1%) on average.", "the functionals": "This sort of face wasn't checked against measurements. On others r²SCAN+rVV10 mostly bound small adsorbates too strongly, with mean errors of 23% for atoms, radicals and CO on bare metals, 31% for other molecules there and 41% on bare conducting compounds. Against the RPA on its own structures, on Cu, Ru, Mo and TiN, r²SCAN+rVV10 bound molecules more strongly by 0.42 eV on average (44%, in 38 cases), and atoms and radicals by 0.45 eV (12%, in 17). rev-vdW-DF2 did so by 21% and 13%. In 70 random cases, two searches that were at least as thorough as this one differed by over 0.05 eV in five (by up to 1.2 eV, or about 50%), and in a sixth only one of them found a minimum with the molecule whole. So a lower structure is missed in a few per cent or more. In 25 cases, 1.3 to 2 times the area moved the energy by 0.02 eV on average (1%), and 0.19 at most. On ten metallic faces two more held layers moved CO's and O's energies by 0.06 eV on average (2%), and by 0.13 at most."}, "adsorption_energy_eV": {"RPA": -0.28, "r²SCAN+rVV10": -0.55, "rev-vdW-DF2": -0.39, "vdW-DF2": -0.34, "RPBE": -0.16}, "agreement": "All the methods agree on the sign.", "structure": {"about": "In Å, from the slab's nearest atom, with z along the outward normal.", "cell_ang": [[10.788, 0.0, 0.0], [-5.394, 9.343, 0.0], [0.0, 0.0, 24.0]], "adsorbate": ["F -0.01 -2.48 1.08", "H -0.01 -1.53 1.00"], "nearest_atoms_of_the_slab": ["O 0.00 0.00 0.00", "Ru -0.01 -3.01 -1.26", "Ru -1.44 -0.73 -1.21", "Ru 1.44 -0.73 -1.21", "Ru -2.72 -2.94 -1.19", "Ru 2.70 -2.94 -1.19", "O -2.70 -4.59 -0.06", "O 2.70 -4.58 -0.06", "Ru -0.01 1.71 -1.17", "Ru -1.27 -5.42 -1.18"]}, "run_times": ["the RPA on PBEsol's orbitals, in the DFT code, 2 runs (2 to 70 atoms): 12 to 183 s each on one H100.", "the RPA on PBEsol's orbitals, in the DFT code (68 atoms): 154 s on one H200."]}